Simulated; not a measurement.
{"formula": "Rb2TlHoF6", "space_group": "I4/m", "property": "electric field gradients and quadrupole couplings", "method": {"name": "r²SCAN", "program": "our DFT code", "known_error": "In our tests on 74 crystals, 83 quadrupole couplings of various elements lay typically 10% from the measured ones, and within 25% four times in five, though small ones can be far off."}, "notes": ["The gradients are for atoms at rest. Vzz is the tensor's principal value of largest size. A coupling is the size of eQVzz/h, for the isotope's tabulated quadrupole moment Q (Stone, IAEA, INDC(NDS)-0833, 2021). A site's number counts its element's sites in the structure's order.", "Spin–orbit coupling is left out, which can move the gradients at and beside Tl. In our tests it moved some heavy elements' by next to nothing, and Bi's in Bi₂Se₃ by over half.", "We haven't compared a gradient at Tl with measurement, so the known error doesn't cover it.", "Any hyperfine field from the 4f moments of Ho is left out.", "The remaining notes are on the crystal's structure and ground state.", "Ho is calculated as trivalent, with its 4f electrons held in the core, so their moment and levels are left out. Its PAW file is pslibrary's, regenerated with an added f projector that was set by agreement with VASP.", "The gap in r²SCAN is usually too narrow, but the 4f levels that are left out, above all Pr's and Tb's, can really lie inside a wide gap, and make the real one narrower still.", "With spin–orbit coupling a gap in r²SCAN is usually too narrow, so it needn't be nearer the real one than the gap without.", "The ground state's values with spin–orbit coupling are our DFT code's without it, plus the changes that VASP finds in r²SCAN, since our DFT code can't add it with our PAW files that hold 4f electrons in the core."], "caution": "Some of these results are doubtful; see the notes after them.", "structure": {"cell": {"a": 6.532, "c": 9.638}, "sites": [["Rb", "4d", 0, 0.5, 0.25], ["Tl", "2a", 0, 0, 0], ["Ho", "2b", 0, 0, 0.5], ["F", "4e", 0, 0, 0.2762], ["F", "8h", 0.1996, 0.3639, 0]], "relaxed_in": "r²SCAN", "starting_structure": "a calculated one, made by putting other elements into a structure from the Materials Project or the Crystallography Open Database and relaxing it with the learned potential PET-OMat"}, "values": {"sites": {"Rb": {"Vzz_1e21_V_per_m2": -6.36, "asymmetry": 0.0, "Vzz_axis": "along c", "isotope": "87Rb", "quadrupole_coupling_size_MHz": 20.5, "highest_NQR_line_MHz": 10.3}, "Tl": {"Vzz_1e21_V_per_m2": -1.16, "asymmetry": 0.0}, "Ho": {"Vzz_1e21_V_per_m2": null}, "F1": {"Vzz_1e21_V_per_m2": 0.51, "asymmetry": 0.0}, "F2": {"Vzz_1e21_V_per_m2": -1.0, "asymmetry": 0.98}}}, "ground_state": {"method": "r²SCAN", "program": "our DFT code", "energy_above_hull_meV_per_atom": 32, "magnetic_order_without_4f_moments": "none"}, "notes_on_the_results": {"notes": ["In 10²¹ V/m², Vzz comes out as +1.5 (asymmetry 0.00) at Ho. That isn't given as a value, since the 4f electrons are frozen as a round shell, which leaves out their own gradient.", "Where the asymmetry is near 1, Vzz's sign and axis say little.", "The remaining notes are on the crystal's structure and ground state.", "The ground state's band edges weren't searched for again with spin–orbit coupling, so its gap with that may be too wide."]}, "run_times": {"this_property": ["Our DFT code, r²SCAN single point with electric field gradients (10 atoms, 200 k-points): 13 s on 4 vCPUs (Intel Xeon)."]}}